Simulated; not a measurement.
{"material": "Au on ZnSe(110)", "family": "semiconductors under one contact", "design": {"semiconductor": "ZnSe", "face": "(110)", "contact": "Au"}, "name": "Au on ZnSe(110)", "semiconductor": "ZnSe", "semiconductor_face": "(110)", "contact": "Au", "contact_structure": "fcc", "contact_space_group": "Fm-3m", "spin": "none, so any magnetic order is left out", "terminating_element": null, "segregated_element": null, "method": "Periodic cells of alternating semiconductor and contact, each with two interfaces and its own orientation of the contact, which takes the strain. The learned potential PET-MAD chose each cell's endings and arrangement. Our DFT code then relaxed all but the semiconductor's middle in r²SCAN (PAW, 480 eV). A barrier joins r²SCAN's Fermi level to the bulk's HSE06 band edges through the electrostatic potential in that middle, with spin–orbit coupling in the valence edge. It and the interface energy are means of the cell's two interfaces. The interface energy is against the bulk semiconductor and the strained contact, whose strain energy is the learned potential's, at the chemical potentials given, and against the pure element for any added atoms. A relaxation has settled once its forces are under 0.12 eV/Å and the next step promises under 0.03 eV, or once they are under 0.35 eV/Å and two steps have gained under 0.03 eV.", "check_against_measurements": {"summary": "The calculated electron barriers were compared with 84 published values, for cleanly laid metals and a few silicides on 16 semiconductors, and their difference between two semiconductors under one contact was 0.42 eV off (root mean square), or 0.38 eV without two partly finished cases. Diamond, SiC, GaN and ZnO were then set aside, as their barriers had been 0.6 to 1.2 eV off in separate checks of changing the contact, and on the other eleven it was 0.30 eV off, against 0.58 eV for predicting none, with barriers that were 0.16 eV too low on average, and nearly 0.4 eV on ZnS, ZnTe and CdTe. The difference between two contacts on one III–V crystal was worse than predicting none, and so was that between two nitrides or other such compounds on Si or Ge. On Ge, counting a later comparison, six of the seven contacts that were calculated under 0.35 eV measure 0.49 to 0.60. The ordered alloys, InAs, GaSb, AlSb, AlP, BP, BAs, BeTe, CdSe, the polar faces of CdS, compound contacts on any of these but Si and Ge, hole barriers, interface energies and the effect of changing the face are unchecked.", "properties": {"electron barrier": {"bar": "missed, with an error in a change of 0.42 eV, against a bar of 0.40 and 1.50 for predicting no change, once two partly finished cases are counted", "least_change_taken_as_resolved": "0.45 eV"}}, "failed": {"a barrier's change between two contacts on one III–V crystal": "an error in a change of 0.22 eV, against a bar of 0.40 and 0.17 for predicting no change", "a barrier's change between two nitrides or other such compounds on Si or Ge": "an error in a change of 0.36 eV, against a bar of 0.40 and 0.26 for predicting no change"}}, "notes": ["every interface is clean and at 0 K; the search lets the outer 3 to 4 Å of each crystal mix, which for a reactive metal can take up most or all of the contact, as that may be only 11 Å thick", "the search is short and can miss the lowest arrangement, and the barriers have no image lowering or band bending", "the k-mesh is shifted to leave out the zone's centre, so states at a band's very edge aren't sampled; a negative barrier means that the Fermi level lies in the band, and its size is rough", "VASP supplied the band edges' small steps from the k-mesh to the true extrema, and the spin–orbit shift"], "electron_barrier_eV": 1.13, "hole_barrier_eV": 1.17, "hse06_band_gap_eV": 2.29, "interface_energy_J_per_m2": 0.91, "values_are": "means over the cells", "cells_without_a_result": 0, "barrier_standard_error_eV": 0.07, "barrier_standard_error_is": "from the 0.14 eV by which such a contact's cells usually scatter", "chemical_potentials_against_the_elements_eV": {"Zn": -0.85, "Se": -0.85, "Au": 0.0}, "cells": [{"contact_face": "(110)", "contact_strains_percent": [-2.8, -2.8], "area_angstrom2": 45.4, "formula": "Au36Se26Zn26", "electron_barrier_eV": 1.31, "hole_barrier_eV": 0.98, "interface_energy_J_per_m2": 0.84, "k_mesh": [4, 4, 1], "largest_force_eV_per_angstrom": 0.037, "relaxation_settled": true, "thickest_mixed_layer_angstrom": 0.0, "contact_atoms": 36, "contact_atoms_over_3.6_angstrom_from_the_semiconductors": 24, "structure_from_the_learned_potential": {"lattice_angstrom": [[4.007, 5.667, 0.0], [-4.007, 5.667, 0.0], [-1.957, 1.372, 40.505]], "species": ["Au", "Au", "Au", "Au", "Au", "Au", "Au", "Au", "Au", "Au", "Zn", "Zn", "Se", "Se", "Se", "Se", "Zn", "Zn", "Zn", "Zn", "Se", "Se", "Se", "Se", "Zn", "Zn", "Se", "Se", "Zn", "Zn", "Se", "Se", "Zn", "Zn", "Se", "Se", "Zn", "Zn", "Se", "Se", "Zn", "Zn", "Se", "Se", "Zn", "Zn", "Se", "Se", "Zn", "Zn", "Se", "Se", "Zn", "Zn", "Zn", "Zn", "Se", "Se", "Se", "Se", "Zn", "Zn", "Au", "Au", "Au", "Au", "Au", "Au", "Au", "Au", "Au", "Au", "Au", "Au", "Au", "Au", "Au", "Au", "Au", "Au", "Au", "Au", "Au", "Au", "Au", "Au", "Au", "Au"], "cartesian_positions_angstrom": [[-0.399, 6.336, -16.412], [3.608, 6.336, -16.412], [-0.392, 3.466, -16.297], [-0.392, 9.133, -16.296], [-2.427, 4.902, -14.913], [1.58, 4.902, -14.912], [-2.387, 7.802, -14.688], [1.621, 7.802, -14.687], [3.534, 6.275, -13.47], [-0.474, 6.276, -13.47], [-1.94, 8.436, -12.174], [2.067, 8.436, -12.174], [0.032, 9.914, -11.969], [0.032, 4.247, -11.969], [-2.006, 7.088, -10.069], [2.002, 7.088, -10.07], [0.002, 5.665, -9.971], [0.002, 11.332, -9.971], [-2.004, 8.489, -8.039], [2.004, 8.489, -8.039], [-0.0, 4.238, -7.994], [-0.0, 9.905, -7.994], [-2.004, 7.084, -6.011], [2.004, 7.084, -6.011], [0.0, 0.0, -6.011], [0.0, 5.667, -6.011], [0.0, 9.918, -4.007], [0.0, 4.25, -4.007], [-2.004, 8.501, -4.007], [-2.004, 2.834, -4.007], [-2.004, 7.084, -2.004], [2.004, 7.084, -2.004], [0.0, 0.0, -2.004], [0.0, 5.667, -2.004], [0.0, 9.918, 0.0], [0.0, 4.25, 0.0], [-2.004, 8.501, 0.0], [-2.004, 2.834, 0.0], [-2.004, 7.084, 2.004], [2.004, 7.084, 2.004], [0.0, 0.0, 2.004], [0.0, 5.667, 2.004], [0.0, 9.918, 4.007], [0.0, 4.25, 4.007], [2.004, 2.834, 4.007], [-2.004, 2.834, 4.007], [-2.004, 7.084, 6.011], [2.004, 7.084, 6.011], [0.0, 0.0, 6.011], [0.0, 5.667, 6.011], [0.001, 9.903, 7.992], [0.0, 4.236, 7.992], [-2.002, 8.487, 8.04], [2.005, 8.487, 8.04], [0.003, 5.662, 9.968], [0.002, 11.329, 9.968], [-2.004, 7.083, 10.071], [2.004, 7.083, 10.071], [0.03, 9.901, 11.958], [0.031, 4.234, 11.958], [2.064, 8.434, 12.17], [-1.944, 8.43, 12.171], [3.598, 6.246, 13.485], [-0.413, 6.248, 13.485], [1.67, 7.782, 14.684], [-2.338, 7.783, 14.686], [1.635, 4.883, 14.923], [-2.372, 4.881, 14.925], [-0.343, 3.435, 16.298], [-0.343, 9.102, 16.298], [-0.35, 6.309, 16.424], [3.656, 6.309, 16.424], [-2.357, 7.71, 17.912], [1.65, 7.71, 17.912], [-2.355, 4.85, 17.936], [1.652, 4.85, 17.936], [-0.356, 6.276, 19.474], [-0.356, 9.102, 19.481], [3.651, 6.276, 19.474], [-0.356, 3.434, 19.481], [-2.36, 7.689, 21.043], [1.647, 4.848, 21.026], [1.647, 7.689, 21.044], [-2.36, 4.848, 21.026], [-0.354, 3.449, 22.606], [-0.352, 6.257, 22.571], [-0.354, 9.116, 22.606], [3.655, 6.257, 22.571]]}, "structure_relaxed_in_r2scan": {"lattice_angstrom": [[4.007, 5.667, 0.0], [-4.007, 5.667, 0.0], [-1.928, 1.371, 40.441]], "species": ["Au", "Au", "Au", "Au", "Au", "Au", "Au", "Au", "Au", "Au", "Zn", "Zn", "Se", "Se", "Se", "Se", "Zn", "Zn", "Zn", "Zn", "Se", "Se", "Se", "Se", "Zn", "Zn", "Se", "Se", "Zn", "Zn", "Se", "Se", "Zn", "Zn", "Se", "Se", "Zn", "Zn", "Se", "Se", "Zn", "Zn", "Se", "Se", "Zn", "Zn", "Se", "Se", "Zn", "Zn", "Se", "Se", "Zn", "Zn", "Zn", "Zn", "Se", "Se", "Se", "Se", "Zn", "Zn", "Au", "Au", "Au", "Au", "Au", "Au", "Au", "Au", "Au", "Au", "Au", "Au", "Au", "Au", "Au", "Au", "Au", "Au", "Au", "Au", "Au", "Au", "Au", "Au", "Au", "Au"], "cartesian_positions_angstrom": [[-0.428, 6.329, -16.399], [3.579, 6.329, -16.399], [-0.404, 3.473, -16.278], [-0.404, 9.14, -16.278], [-2.436, 4.911, -14.869], [1.571, 4.911, -14.868], [-2.395, 7.797, -14.695], [1.613, 7.797, -14.695], [3.538, 6.319, -13.443], [-0.469, 6.319, -13.443], [-1.916, 8.393, -12.185], [2.091, 8.393, -12.185], [0.047, 9.901, -11.986], [0.047, 4.234, -11.986], [-2.002, 7.084, -10.047], [2.005, 7.084, -10.047], [0.005, 5.654, -9.986], [0.005, 11.321, -9.986], [-2.004, 8.49, -8.033], [2.003, 8.49, -8.033], [-0.001, 4.241, -7.996], [-0.001, 9.908, -7.996], [-2.004, 7.084, -6.011], [2.004, 7.084, -6.011], [0.0, 0.0, -6.011], [0.0, 5.667, -6.011], [0.0, 9.918, -4.007], [0.0, 4.25, -4.007], [-2.004, 8.501, -4.007], [-2.004, 2.834, -4.007], [-2.004, 7.084, -2.004], [2.004, 7.084, -2.004], [0.0, 0.0, -2.004], [0.0, 5.667, -2.004], [0.0, 9.918, 0.0], [0.0, 4.25, 0.0], [-2.004, 8.501, 0.0], [-2.004, 2.834, 0.0], [-2.004, 7.084, 2.004], [2.004, 7.084, 2.004], [0.0, 0.0, 2.004], [0.0, 5.667, 2.004], [0.0, 9.918, 4.007], [0.0, 4.25, 4.007], [2.004, 2.834, 4.007], [-2.004, 2.834, 4.007], [-2.004, 7.084, 6.011], [2.004, 7.084, 6.011], [0.0, 0.0, 6.011], [0.0, 5.667, 6.011], [0.006, 9.905, 7.999], [0.006, 4.238, 8.0], [-1.998, 8.485, 8.04], [2.01, 8.485, 8.04], [0.02, 5.642, 9.997], [0.019, 11.31, 9.997], [-1.988, 7.073, 10.055], [2.019, 7.073, 10.055], [0.074, 9.885, 12.001], [0.075, 4.218, 12.002], [2.113, 8.382, 12.2], [-1.894, 8.38, 12.2], [3.569, 6.315, 13.437], [-0.44, 6.316, 13.436], [1.661, 7.781, 14.718], [-2.347, 7.781, 14.719], [1.621, 4.894, 14.878], [-2.386, 4.894, 14.878], [-0.351, 3.447, 16.296], [-0.351, 9.114, 16.296], [-0.37, 6.302, 16.415], [3.636, 6.302, 16.415], [-2.375, 7.724, 17.922], [1.632, 7.724, 17.923], [-2.367, 4.863, 17.917], [1.64, 4.863, 17.917], [-0.365, 6.283, 19.443], [-0.373, 9.107, 19.476], [3.642, 6.283, 19.443], [-0.373, 3.44, 19.476], [-2.366, 7.695, 21.025], [1.638, 4.857, 20.998], [1.641, 7.695, 21.025], [-2.37, 4.857, 20.998], [-0.365, 3.459, 22.544], [-0.353, 6.256, 22.55], [-0.365, 9.126, 22.544], [3.654, 6.256, 22.549]]}}, {"contact_face": "(100)", "contact_strains_percent": [3.1, -2.8], "area_angstrom2": 68.1, "formula": "Au56Se39Zn39", "electron_barrier_eV": 1.11, "hole_barrier_eV": 1.18, "interface_energy_J_per_m2": 0.93, "k_mesh": [6, 2, 1], "largest_force_eV_per_angstrom": 0.061, "relaxation_settled": true, "thickest_mixed_layer_angstrom": 0.0, "contact_atoms": 56, "contact_atoms_over_3.6_angstrom_from_the_semiconductors": 40, "structure_from_the_learned_potential": {"lattice_angstrom": [[0.0, 5.667, 0.0], [-12.022, 0.0, 0.0], [5.078, 2.783, 41.125]], "species": ["Au", "Au", "Au", "Au", "Au", "Au", "Au", "Au", "Au", "Au", "Au", "Au", "Au", "Au", "Au", "Au", "Zn", "Zn", "Zn", "Se", "Se", "Se", "Se", "Se", "Se", "Zn", "Zn", "Zn", "Zn", "Zn", "Zn", "Se", "Se", "Se", "Se", "Se", "Se", "Zn", "Zn", "Zn", "Se", "Se", "Se", "Zn", "Zn", "Zn", "Se", "Se", "Se", "Zn", "Zn", "Zn", "Se", "Se", "Se", "Zn", "Zn", "Zn", "Se", "Se", "Se", "Zn", "Zn", "Zn", "Se", "Se", "Se", "Zn", "Zn", "Zn", "Se", "Se", "Se", "Zn", "Zn", "Zn", "Se", "Se", "Se", "Zn", "Zn", "Zn", "Zn", "Zn", "Zn", "Se", "Se", "Se", "Se", "Se", "Se", "Zn", "Zn", "Zn", "Au", "Au", "Au", "Au", "Au", "Au", "Au", "Au", "Au", "Au", "Au", "Au", "Au", "Au", "Au", "Au", "Au", "Au", "Au", "Au", "Au", "Au", "Au", "Au", "Au", "Au", "Au", "Au", "Au", "Au", "Au", "Au", "Au", "Au", "Au", "Au", "Au", "Au", "Au", "Au"], "cartesian_positions_angstrom": [[-8.088, 3.286, -16.425], [-11.121, 0.49, -16.425], [-8.091, 0.469, -16.422], [-11.129, 3.333, -16.41], [-5.073, 0.494, -16.407], [-2.09, 3.389, -16.39], [-5.07, 3.347, -16.389], [-2.087, 0.516, -16.376], [-9.622, 4.688, -14.408], [-9.647, 1.819, -14.356], [-6.573, 4.72, -14.372], [-6.526, 1.844, -14.34], [-0.641, 2.018, -14.293], [-0.583, 4.932, -14.309], [-3.584, 4.958, -14.299], [-3.539, 2.041, -14.27], [-2.017, 2.692, -12.085], [-10.017, 2.879, -12.053], [-6.02, 2.861, -12.033], [-8.011, 4.361, -12.042], [-0.054, 4.2, -11.907], [-3.973, 4.192, -11.892], [-10.021, 1.427, -10.061], [-6.008, 1.418, -10.043], [-2.006, 1.388, -10.014], [-8.013, 5.708, -9.996], [-0.004, 5.688, -9.965], [-4.002, 5.685, -9.95], [-10.012, 2.825, -8.024], [-6.021, 2.829, -8.019], [-2.001, 2.834, -8.018], [-8.017, 4.255, -8.029], [-12.013, 4.24, -8.003], [-4.015, 4.235, -7.995], [-2.004, 1.417, -6.011], [-10.018, 1.417, -6.011], [-6.011, 1.417, -6.011], [0.0, 0.0, -6.011], [-8.014, 0.0, -6.011], [-4.007, 0.0, -6.011], [0.0, 4.25, -4.007], [-8.014, 4.25, -4.007], [-4.007, 4.25, -4.007], [-10.018, 2.834, -4.007], [-6.011, 2.834, -4.007], [-2.004, 2.834, -4.007], [-10.018, 1.417, -2.004], [-6.011, 1.417, -2.004], [-2.004, 1.417, -2.004], [-8.014, 0.0, -2.004], [-4.007, 0.0, -2.004], [0.0, 0.0, -2.004], [-8.014, 4.25, 0.0], [-4.007, 4.25, 0.0], [0.0, 4.25, 0.0], [-6.011, 2.834, 0.0], [-2.004, 2.834, 0.0], [-10.018, 2.834, 0.0], [-6.011, 1.417, 2.004], [-2.004, 1.417, 2.004], [-10.018, 1.417, 2.004], [-4.007, 0.0, 2.004], [0.0, 0.0, 2.004], [-8.014, 0.0, 2.004], [-4.007, 4.25, 4.007], [0.0, 4.25, 4.007], [-8.014, 4.25, 4.007], [-2.004, 2.834, 4.007], [-10.018, 2.834, 4.007], [-6.011, 2.834, 4.007], [-2.004, 1.417, 6.011], [-10.018, 1.417, 6.011], [-6.011, 1.417, 6.011], [0.0, 0.0, 6.011], [-8.014, 0.0, 6.011], [-4.007, 0.0, 6.011], [-8.023, 4.234, 7.996], [-3.999, 4.234, 7.997], [-0.001, 4.252, 8.029], [-6.01, 2.831, 8.02], [-10.026, 2.824, 8.023], [-1.995, 2.824, 8.023], [-4.012, 5.682, 9.954], [-8.008, 5.683, 9.954], [-12.019, 5.705, 9.998], [-6.011, 1.382, 10.012], [-10.014, 1.416, 10.05], [-2.006, 1.415, 10.052], [-7.97, 4.185, 11.89], [-4.052, 4.184, 11.891], [-0.001, 4.346, 12.038], [-10.02, 2.861, 12.039], [-2.003, 2.856, 12.042], [-6.012, 2.681, 12.086], [-4.565, 1.997, 14.269], [-4.524, 4.91, 14.297], [-7.47, 2.0, 14.268], [-7.516, 4.913, 14.297], [-10.467, 1.791, 14.331], [-1.569, 1.791, 14.336], [-10.5, 4.66, 14.371], [-1.538, 4.66, 14.375], [-6.02, 0.478, 16.368], [-6.02, 3.349, 16.382], [-9.003, 3.3, 16.387], [-3.036, 3.299, 16.39], [-0.007, 0.426, 16.404], [-3.03, 0.452, 16.407], [-9.01, 0.453, 16.406], [-0.007, 3.245, 16.411], [-10.529, 4.68, 18.49], [-7.521, 4.703, 18.491], [-4.524, 4.699, 18.49], [-1.51, 4.676, 18.488], [-10.522, 1.849, 18.468], [-7.518, 1.871, 18.447], [-4.525, 1.867, 18.446], [-1.519, 1.845, 18.467], [-9.027, 3.274, 20.561], [-6.025, 3.27, 20.556], [-3.018, 3.258, 20.554], [-0.008, 3.258, 20.563], [-9.028, 0.437, 20.557], [-6.025, 0.44, 20.552], [-3.017, 0.424, 20.552], [-0.008, 0.425, 20.562], [-7.532, 1.86, 22.62], [-4.52, 1.839, 22.622], [-1.513, 1.837, 22.626], [-10.528, 1.86, 22.628], [-7.537, 4.695, 22.663], [-4.527, 4.675, 22.643], [-1.504, 4.672, 22.65], [-10.526, 4.695, 22.673]]}, "structure_relaxed_in_r2scan": {"lattice_angstrom": [[0.0, 5.667, 0.0], [-12.022, 0.0, 0.0], [5.005, 2.798, 40.921]], "species": ["Au", "Au", "Au", "Au", "Au", "Au", "Au", "Au", "Au", "Au", "Au", "Au", "Au", "Au", "Au", "Au", "Zn", "Zn", "Zn", "Se", "Se", "Se", "Se", "Se", "Se", "Zn", "Zn", "Zn", "Zn", "Zn", "Zn", "Se", "Se", "Se", "Se", "Se", "Se", "Zn", "Zn", "Zn", "Se", "Se", "Se", "Zn", "Zn", "Zn", "Se", "Se", "Se", "Zn", "Zn", "Zn", "Se", "Se", "Se", "Zn", "Zn", "Zn", "Se", "Se", "Se", "Zn", "Zn", "Zn", "Se", "Se", "Se", "Zn", "Zn", "Zn", "Se", "Se", "Se", "Zn", "Zn", "Zn", "Se", "Se", "Se", "Zn", "Zn", "Zn", "Zn", "Zn", "Zn", "Se", "Se", "Se", "Se", "Se", "Se", "Zn", "Zn", "Zn", "Au", "Au", "Au", "Au", "Au", "Au", "Au", "Au", "Au", "Au", "Au", "Au", "Au", "Au", "Au", "Au", "Au", "Au", "Au", "Au", "Au", "Au", "Au", "Au", "Au", "Au", "Au", "Au", "Au", "Au", "Au", "Au", "Au", "Au", "Au", "Au", "Au", "Au", "Au", "Au"], "cartesian_positions_angstrom": [[-8.052, 3.286, -16.378], [-11.099, 0.476, -16.388], [-8.051, 0.444, -16.38], [-11.104, 3.323, -16.365], [-5.032, 0.481, -16.376], [-2.062, 3.378, -16.338], [-5.026, 3.331, -16.353], [-2.066, 0.513, -16.339], [-9.615, 4.688, -14.376], [-9.618, 1.823, -14.374], [-6.531, 4.685, -14.369], [-6.544, 1.818, -14.358], [-0.583, 2.005, -14.292], [-0.54, 4.919, -14.283], [-3.548, 4.921, -14.274], [-3.523, 2.007, -14.284], [-2.055, 2.668, -12.147], [-10.06, 2.868, -12.082], [-6.059, 2.864, -12.084], [-8.063, 4.365, -12.039], [-0.098, 4.183, -11.886], [-4.008, 4.188, -11.881], [-10.047, 1.439, -10.063], [-6.033, 1.438, -10.061], [-2.029, 1.404, -10.024], [-8.039, 5.72, -10.013], [-0.028, 5.7, -9.972], [-4.026, 5.7, -9.964], [-10.021, 2.831, -8.033], [-6.031, 2.832, -8.031], [-2.013, 2.84, -8.028], [-8.026, 4.261, -8.027], [-12.025, 4.245, -7.999], [-4.025, 4.243, -7.996], [-2.004, 1.417, -6.011], [-10.018, 1.417, -6.011], [-6.011, 1.417, -6.011], [0.0, 0.0, -6.011], [-8.014, 0.0, -6.011], [-4.007, 0.0, -6.011], [0.0, 4.25, -4.007], [-8.014, 4.25, -4.007], [-4.007, 4.25, -4.007], [-10.018, 2.834, -4.007], [-6.011, 2.834, -4.007], [-2.004, 2.834, -4.007], [-10.018, 1.417, -2.004], [-6.011, 1.417, -2.004], [-2.004, 1.417, -2.004], [-8.014, 0.0, -2.004], [-4.007, 0.0, -2.004], [0.0, 0.0, -2.004], [-8.014, 4.25, 0.0], [-4.007, 4.25, 0.0], [0.0, 4.25, 0.0], [-6.011, 2.834, 0.0], [-2.004, 2.834, 0.0], [-10.018, 2.834, 0.0], [-6.011, 1.417, 2.004], [-2.004, 1.417, 2.004], [-10.018, 1.417, 2.004], [-4.007, 0.0, 2.004], [0.0, 0.0, 2.004], [-8.014, 0.0, 2.004], [-4.007, 4.25, 4.007], [0.0, 4.25, 4.007], [-8.014, 4.25, 4.007], [-2.004, 2.834, 4.007], [-10.018, 2.834, 4.007], [-6.011, 2.834, 4.007], [-2.004, 1.417, 6.011], [-10.018, 1.417, 6.011], [-6.011, 1.417, 6.011], [0.0, 0.0, 6.011], [-8.014, 0.0, 6.011], [-4.007, 0.0, 6.011], [-8.014, 4.241, 8.002], [-3.992, 4.243, 8.003], [0.007, 4.258, 8.032], [-6.002, 2.835, 8.036], [-10.02, 2.827, 8.039], [-1.988, 2.825, 8.041], [-3.994, 5.69, 9.984], [-7.992, 5.689, 9.98], [-12.003, 5.707, 10.028], [-5.993, 1.397, 10.035], [-9.996, 1.428, 10.07], [-1.987, 1.432, 10.078], [-7.934, 4.171, 11.903], [-4.022, 4.18, 11.907], [0.039, 4.35, 12.06], [-9.989, 2.847, 12.099], [-1.968, 2.855, 12.11], [-5.98, 2.658, 12.165], [-4.565, 1.969, 14.321], [-4.535, 4.878, 14.31], [-7.496, 1.989, 14.313], [-7.546, 4.903, 14.311], [-10.478, 1.797, 14.391], [-1.545, 1.782, 14.392], [-10.486, 4.664, 14.399], [-1.551, 4.645, 14.411], [-6.014, 0.481, 16.38], [-6.019, 3.347, 16.38], [-8.996, 3.295, 16.397], [-3.055, 3.292, 16.399], [-0.022, 0.41, 16.413], [-3.048, 0.443, 16.421], [-9.0, 0.449, 16.424], [-0.019, 3.25, 16.411], [-10.537, 4.678, 18.45], [-7.529, 4.705, 18.454], [-4.533, 4.701, 18.468], [-1.519, 4.674, 18.463], [-10.537, 1.85, 18.441], [-7.527, 1.876, 18.43], [-4.529, 1.871, 18.436], [-1.522, 1.846, 18.446], [-9.03, 3.282, 20.491], [-6.049, 3.278, 20.492], [-3.042, 3.262, 20.494], [-0.015, 3.263, 20.486], [-9.034, 0.447, 20.486], [-6.053, 0.447, 20.486], [-3.038, 0.428, 20.492], [-0.012, 0.431, 20.485], [-7.558, 1.868, 22.519], [-4.548, 1.84, 22.52], [-1.537, 1.842, 22.51], [-10.55, 1.87, 22.511], [-7.559, 4.705, 22.54], [-4.547, 4.68, 22.53], [-1.534, 4.68, 22.527], [-10.554, 4.706, 22.542]]}}, {"contact_face": "(110)", "contact_strains_percent": [-2.8, -2.8], "area_angstrom2": 68.1, "formula": "Au52Se39Zn39", "electron_barrier_eV": 1.08, "hole_barrier_eV": 1.21, "interface_energy_J_per_m2": 0.92, "k_mesh": [4, 4, 1], "largest_force_eV_per_angstrom": 0.045, "relaxation_settled": true, "thickest_mixed_layer_angstrom": 0.0, "contact_atoms": 52, "contact_atoms_over_3.6_angstrom_from_the_semiconductors": 40, "structure_from_the_learned_potential": {"lattice_angstrom": [[4.007, 5.667, 0.0], [-8.015, 5.667, 0.0], [0.025, 0.002, 40.461]], "species": ["Au", "Au", "Au", "Au", "Au", "Au", "Au", "Au", "Au", "Au", "Au", "Au", "Au", "Au", "Au", "Au", "Au", "Zn", "Se", "Se", "Zn", "Se", "Zn", "Se", "Se", "Se", "Zn", "Zn", "Zn", "Zn", "Zn", "Zn", "Se", "Se", "Se", "Se", "Se", "Se", "Zn", "Zn", "Zn", "Se", "Se", "Se", "Zn", "Zn", "Zn", "Se", "Se", "Se", "Zn", "Zn", "Zn", "Se", "Se", "Se", "Zn", "Zn", "Zn", "Se", "Se", "Se", "Zn", "Zn", "Zn", "Se", "Se", "Se", "Zn", "Zn", "Zn", "Se", "Se", "Se", "Zn", "Zn", "Zn", "Se", "Se", "Se", "Zn", "Zn", "Zn", "Zn", "Zn", "Zn", "Se", "Se", "Se", "Zn", "Zn", "Se", "Se", "Se", "Zn", "Au", "Au", "Au", "Au", "Au", "Au", "Au", "Au", "Au", "Au", "Au", "Au", "Au", "Au", "Au", "Au", "Au", "Au", "Au", "Au", "Au", "Au", "Au", "Au", "Au", "Au", "Au", "Au", "Au", "Au", "Au", "Au", "Au", "Au", "Au"], "cartesian_positions_angstrom": [[1.525, 7.473, -17.189], [-1.138, 6.53, -17.131], [-5.13, 9.356, -17.115], [0.198, 2.727, -17.122], [-3.827, 5.577, -17.079], [-2.478, 10.289, -17.045], [0.83, 5.114, -15.612], [-1.788, 4.191, -15.585], [-3.105, 7.955, -15.515], [3.569, 6.008, -15.532], [-5.831, 6.915, -15.51], [-4.496, 3.287, -15.542], [1.538, 7.445, -14.191], [-5.197, 9.305, -14.24], [0.176, 2.584, -14.033], [-1.111, 6.711, -13.966], [-3.751, 5.715, -14.067], [-1.946, 8.383, -12.144], [-3.897, 9.888, -12.063], [-0.056, 4.492, -12.041], [-1.953, 2.952, -11.946], [-4.02, 4.278, -12.004], [1.945, 3.077, -11.803], [2.016, 7.086, -10.039], [-6.034, 7.082, -10.05], [-2.005, 7.089, -10.028], [-4.019, 11.323, -10.045], [-4.003, 5.685, -10.012], [-0.009, 5.71, -9.904], [-2.004, 2.829, -8.014], [-6.001, 8.482, -8.018], [-2.007, 8.505, -8.014], [-4.012, 9.918, -8.029], [-4.01, 4.253, -8.02], [0.009, 4.226, -7.986], [-2.004, 7.084, -6.011], [-6.011, 7.084, -6.011], [-2.004, 1.417, -6.011], [-4.007, 5.667, -6.011], [-8.014, 5.667, -6.011], [0.0, 5.667, -6.011], [-4.007, 4.25, -4.007], [-4.007, 9.918, -4.007], [0.0, 4.25, -4.007], [-2.004, 8.501, -4.007], [-6.011, 8.501, -4.007], [-2.004, 2.834, -4.007], [-2.004, 7.084, -2.004], [-6.011, 7.084, -2.004], [-2.004, 1.417, -2.004], [-4.007, 5.667, -2.004], [-8.014, 5.667, -2.004], [0.0, 5.667, -2.004], [-4.007, 4.25, 0.0], [-4.007, 9.918, 0.0], [0.0, 4.25, 0.0], [-2.004, 8.501, 0.0], [-6.011, 8.501, 0.0], [-2.004, 2.834, 0.0], [-2.004, 7.084, 2.004], [-6.011, 7.084, 2.004], [-2.004, 1.417, 2.004], [-4.007, 5.667, 2.004], [-8.014, 5.667, 2.004], [0.0, 5.667, 2.004], [-4.007, 4.25, 4.007], [-4.007, 9.918, 4.007], [0.0, 4.25, 4.007], [-2.004, 8.501, 4.007], [-6.011, 8.501, 4.007], [-2.004, 2.834, 4.007], [-2.004, 7.084, 6.011], [-6.011, 7.084, 6.011], [-2.004, 1.417, 6.011], [-4.007, 5.667, 6.011], [-8.014, 5.667, 6.011], [0.0, 5.667, 6.011], [0.01, 4.226, 7.985], [-4.009, 4.254, 8.02], [-4.011, 9.917, 8.027], [-2.006, 8.506, 8.014], [-2.004, 2.829, 8.014], [-6.0, 8.481, 8.019], [-0.005, 5.71, 9.902], [-4.002, 5.686, 10.012], [-4.012, 11.321, 10.043], [-2.001, 7.087, 10.027], [2.021, 7.083, 10.037], [-6.032, 7.083, 10.052], [1.945, 3.078, 11.808], [-1.954, 2.957, 11.934], [-4.019, 4.278, 12.004], [-0.056, 4.491, 12.04], [-3.892, 9.876, 12.053], [-1.938, 8.373, 12.148], [-3.727, 5.724, 14.057], [-1.084, 6.706, 13.962], [0.203, 2.599, 14.041], [1.564, 7.454, 14.187], [-5.17, 9.32, 14.24], [-4.47, 3.292, 15.531], [-5.803, 6.923, 15.506], [-3.075, 7.958, 15.506], [3.596, 6.016, 15.532], [-1.765, 4.198, 15.58], [0.857, 5.121, 15.612], [-2.45, 10.291, 17.038], [-3.802, 5.581, 17.074], [-5.102, 9.36, 17.112], [0.224, 2.732, 17.119], [-1.113, 6.536, 17.127], [1.551, 7.479, 17.186], [0.894, 5.096, 18.695], [-3.12, 7.934, 18.658], [-1.789, 4.174, 18.685], [3.58, 6.044, 18.68], [-5.785, 6.99, 18.658], [-0.467, 8.901, 18.676], [0.23, 2.739, 20.228], [-3.795, 5.585, 20.23], [1.556, 7.473, 20.229], [-5.11, 9.347, 20.228], [-2.45, 10.299, 20.229], [-1.123, 6.531, 20.229], [3.578, 6.044, 21.778], [-0.468, 8.899, 21.781], [0.893, 5.094, 21.762], [-5.786, 6.991, 21.798], [-3.121, 7.934, 21.8], [-1.79, 4.173, 21.772]]}, "structure_relaxed_in_r2scan": {"lattice_angstrom": [[4.007, 5.667, 0.0], [-8.015, 5.667, 0.0], [0.022, 0.016, 40.35]], "species": ["Au", "Au", "Au", "Au", "Au", "Au", "Au", "Au", "Au", "Au", "Au", "Au", "Au", "Au", "Au", "Au", "Au", "Zn", "Se", "Se", "Zn", "Se", "Zn", "Se", "Se", "Se", "Zn", "Zn", "Zn", "Zn", "Zn", "Zn", "Se", "Se", "Se", "Se", "Se", "Se", "Zn", "Zn", "Zn", "Se", "Se", "Se", "Zn", "Zn", "Zn", "Se", "Se", "Se", "Zn", "Zn", "Zn", "Se", "Se", "Se", "Zn", "Zn", "Zn", "Se", "Se", "Se", "Zn", "Zn", "Zn", "Se", "Se", "Se", "Zn", "Zn", "Zn", "Se", "Se", "Se", "Zn", "Zn", "Zn", "Se", "Se", "Se", "Zn", "Zn", "Zn", "Zn", "Zn", "Zn", "Se", "Se", "Se", "Zn", "Zn", "Se", "Se", "Se", "Zn", "Au", "Au", "Au", "Au", "Au", "Au", "Au", "Au", "Au", "Au", "Au", "Au", "Au", "Au", "Au", "Au", "Au", "Au", "Au", "Au", "Au", "Au", "Au", "Au", "Au", "Au", "Au", "Au", "Au", "Au", "Au", "Au", "Au", "Au", "Au"], "cartesian_positions_angstrom": [[1.524, 7.463, -17.168], [-1.148, 6.513, -17.111], [-5.123, 9.345, -17.107], [0.21, 2.717, -17.116], [-3.826, 5.548, -17.056], [-2.475, 10.258, -17.023], [0.827, 5.103, -15.629], [-1.793, 4.16, -15.572], [-3.088, 7.914, -15.496], [3.572, 5.994, -15.564], [-5.807, 6.89, -15.496], [-4.496, 3.262, -15.502], [1.56, 7.422, -14.173], [-5.194, 9.305, -14.26], [0.193, 2.573, -14.062], [-1.083, 6.657, -13.929], [-3.743, 5.71, -14.025], [-1.972, 8.35, -12.204], [-3.897, 9.9, -12.067], [-0.064, 4.513, -12.04], [-1.958, 2.968, -11.963], [-4.043, 4.265, -11.989], [1.944, 3.093, -11.827], [2.018, 7.102, -10.036], [-6.039, 7.098, -10.056], [-2.015, 7.11, -10.018], [-4.024, 11.32, -10.06], [-4.003, 5.695, -10.02], [-0.018, 5.732, -9.912], [-2.005, 2.838, -8.02], [-6.001, 8.489, -8.025], [-2.012, 8.515, -8.019], [-4.014, 9.93, -8.023], [-4.01, 4.261, -8.015], [0.009, 4.242, -7.99], [-2.004, 7.084, -6.011], [-6.011, 7.084, -6.011], [-2.004, 1.417, -6.011], [-4.007, 5.667, -6.011], [-8.014, 5.667, -6.011], [0.0, 5.667, -6.011], [-4.007, 4.25, -4.007], [-4.007, 9.918, -4.007], [0.0, 4.25, -4.007], [-2.004, 8.501, -4.007], [-6.011, 8.501, -4.007], [-2.004, 2.834, -4.007], [-2.004, 7.084, -2.004], [-6.011, 7.084, -2.004], [-2.004, 1.417, -2.004], [-4.007, 5.667, -2.004], [-8.014, 5.667, -2.004], [0.0, 5.667, -2.004], [-4.007, 4.25, 0.0], [-4.007, 9.918, 0.0], [0.0, 4.25, 0.0], [-2.004, 8.501, 0.0], [-6.011, 8.501, 0.0], [-2.004, 2.834, 0.0], [-2.004, 7.084, 2.004], [-6.011, 7.084, 2.004], [-2.004, 1.417, 2.004], [-4.007, 5.667, 2.004], [-8.014, 5.667, 2.004], [0.0, 5.667, 2.004], [-4.007, 4.25, 4.007], [-4.007, 9.918, 4.007], [0.0, 4.25, 4.007], [-2.004, 8.501, 4.007], [-6.011, 8.501, 4.007], [-2.004, 2.834, 4.007], [-2.004, 7.084, 6.011], [-6.011, 7.084, 6.011], [-2.004, 1.417, 6.011], [-4.007, 5.667, 6.011], [-8.014, 5.667, 6.011], [0.0, 5.667, 6.011], [0.009, 4.241, 7.992], [-4.01, 4.262, 8.018], [-4.013, 9.93, 8.024], [-2.011, 8.514, 8.021], [-2.005, 2.837, 8.022], [-6.001, 8.488, 8.028], [-0.016, 5.73, 9.917], [-4.004, 5.695, 10.025], [-4.021, 11.32, 10.062], [-2.013, 7.108, 10.021], [2.019, 7.102, 10.04], [-6.039, 7.1, 10.062], [1.944, 3.091, 11.841], [-1.963, 2.971, 11.964], [-4.044, 4.271, 12.0], [-0.065, 4.511, 12.049], [-3.896, 9.894, 12.067], [-1.967, 8.345, 12.21], [-3.72, 5.718, 14.034], [-1.06, 6.664, 13.939], [0.216, 2.586, 14.083], [1.584, 7.432, 14.186], [-5.171, 9.32, 14.275], [-4.472, 3.27, 15.518], [-5.782, 6.902, 15.514], [-3.064, 7.922, 15.508], [3.596, 6.006, 15.585], [-1.771, 4.17, 15.59], [0.85, 5.115, 15.648], [-2.45, 10.267, 17.041], [-3.803, 5.558, 17.076], [-5.098, 9.356, 17.124], [0.233, 2.729, 17.138], [-1.126, 6.526, 17.133], [1.547, 7.477, 17.19], [0.898, 5.086, 18.667], [-3.118, 7.923, 18.641], [-1.795, 4.174, 18.657], [3.579, 6.029, 18.664], [-5.788, 6.97, 18.638], [-0.468, 8.908, 18.642], [0.226, 2.728, 20.188], [-3.788, 5.595, 20.191], [1.55, 7.477, 20.189], [-5.117, 9.318, 20.188], [-2.456, 10.289, 20.19], [-1.113, 6.537, 20.19], [3.578, 6.033, 21.712], [-0.469, 8.91, 21.738], [0.897, 5.087, 21.709], [-5.789, 6.974, 21.739], [-3.118, 7.926, 21.738], [-1.795, 4.174, 21.721]]}}, {"contact_face": "(111)", "contact_strains_percent": [5.8, -2.8], "area_angstrom2": 90.8, "formula": "Au72Se52Zn52", "electron_barrier_eV": 1.0, "hole_barrier_eV": 1.29, "interface_energy_J_per_m2": 0.95, "k_mesh": [6, 2, 1], "largest_force_eV_per_angstrom": 0.056, "relaxation_settled": true, "thickest_mixed_layer_angstrom": 0.0, "contact_atoms": 72, "contact_atoms_over_3.6_angstrom_from_the_semiconductors": 50, "structure_from_the_learned_potential": {"lattice_angstrom": [[0.0, 5.667, 0.0], [-16.029, 0.0, 0.0], [-7.284, 2.778, 40.591]], "species": ["Au", "Au", "Au", "Au", "Au", "Au", "Au", "Au", "Au", "Au", "Au", "Au", "Au", "Au", "Au", "Au", "Au", "Au", "Au", "Au", "Au", "Au", "Au", "Au", "Zn", "Zn", "Zn", "Se", "Se", "Zn", "Se", "Se", "Se", "Se", "Se", "Se", "Zn", "Zn", "Zn", "Zn", "Zn", "Zn", "Zn", "Zn", "Se", "Se", "Se", "Se", "Se", "Se", "Se", "Se", "Zn", "Zn", "Zn", "Zn", "Se", "Se", "Se", "Se", "Zn", "Zn", "Zn", "Zn", "Se", "Se", "Se", "Se", "Zn", "Zn", "Zn", "Zn", "Se", "Se", "Se", "Se", "Zn", "Zn", "Zn", "Zn", "Se", "Se", "Se", "Se", "Zn", "Zn", "Zn", "Zn", "Se", "Se", "Se", "Se", "Zn", "Zn", "Zn", "Zn", "Se", "Se", "Se", "Se", "Zn", "Zn", "Zn", "Zn", "Se", "Se", "Se", "Se", "Zn", "Zn", "Zn", "Zn", "Zn", "Zn", "Zn", "Zn", "Se", "Se", "Se", "Se", "Se", "Se", "Zn", "Se", "Se", "Zn", "Zn", "Zn", "Au", "Au", "Au", "Au", "Au", "Au", "Au", "Au", "Au", "Au", "Au", "Au", "Au", "Au", "Au", "Au", "Au", "Au", "Au", "Au", "Au", "Au", "Au", "Au", "Au", "Au", "Au", "Au", "Au", "Au", "Au", "Au", "Au", "Au", "Au", "Au", "Au", "Au", "Au", "Au", "Au", "Au", "Au", "Au", "Au", "Au", "Au", "Au"], "cartesian_positions_angstrom": [[-13.131, 2.738, -16.807], [-5.106, 1.413, -16.819], [-5.142, 4.25, -16.805], [-7.827, 5.663, -16.801], [-15.862, 4.11, -16.786], [-7.821, 2.813, -16.792], [-13.125, 5.588, -16.772], [-15.805, 1.271, -16.751], [-2.519, 2.862, -16.758], [-10.497, 1.272, -16.722], [-10.452, 4.133, -16.709], [-2.429, 5.683, -16.694], [-14.08, 4.158, -14.556], [-0.846, 2.56, -14.453], [-6.097, 2.81, -14.453], [-6.102, 5.744, -14.483], [-8.668, 4.336, -14.451], [-3.48, 4.439, -14.431], [-11.438, 2.594, -14.402], [-14.098, 1.355, -14.322], [-0.649, 5.484, -14.337], [-8.819, 1.475, -14.294], [-3.47, 1.56, -14.296], [-11.443, 5.506, -14.316], [-9.993, 2.743, -12.129], [-14.016, 2.873, -12.132], [-2.038, 2.744, -12.106], [-0.059, 4.294, -12.017], [-11.962, 4.304, -11.988], [-6.02, 2.881, -11.853], [-8.04, 4.234, -11.898], [-3.992, 4.218, -11.885], [-14.028, 1.438, -10.107], [-10.041, 1.427, -10.047], [-1.981, 1.415, -10.045], [-6.016, 1.36, -9.982], [-16.022, 5.682, -9.995], [-12.023, 5.697, -9.969], [-8.066, 5.7, -9.941], [-3.964, 5.7, -9.942], [-14.029, 2.813, -8.04], [-1.989, 2.831, -8.023], [-10.03, 2.834, -8.02], [-6.01, 2.829, -8.006], [-16.017, 4.25, -8.02], [-12.036, 4.247, -8.014], [-8.019, 4.236, -7.998], [-4.003, 4.234, -7.999], [-14.025, 1.417, -6.011], [-10.018, 1.417, -6.011], [-6.011, 1.417, -6.011], [-2.004, 1.417, -6.011], [-12.022, 0.0, -6.011], [-8.014, 0.0, -6.011], [-4.007, 0.0, -6.011], [0.0, 0.0, -6.011], [-12.022, 4.25, -4.007], [-8.014, 4.25, -4.007], [-4.007, 4.25, -4.007], [0.0, 4.25, -4.007], [-10.018, 2.834, -4.007], [-6.011, 2.834, -4.007], [-2.004, 2.834, -4.007], [-14.025, 2.834, -4.007], [-10.018, 1.417, -2.004], [-6.011, 1.417, -2.004], [-2.004, 1.417, -2.004], [-14.025, 1.417, -2.004], [-8.014, 0.0, -2.004], [-4.007, 0.0, -2.004], [0.0, 0.0, -2.004], [-12.022, 0.0, -2.004], [-8.014, 4.25, 0.0], [-4.007, 4.25, 0.0], [0.0, 4.25, 0.0], [-12.022, 4.25, 0.0], [-6.011, 2.834, 0.0], [-2.004, 2.834, 0.0], [-14.025, 2.834, 0.0], [-10.018, 2.834, 0.0], [-6.011, 1.417, 2.004], [-2.004, 1.417, 2.004], [-14.025, 1.417, 2.004], [-10.018, 1.417, 2.004], [-4.007, 0.0, 2.004], [0.0, 0.0, 2.004], [-12.022, 0.0, 2.004], [-8.014, 0.0, 2.004], [-4.007, 4.25, 4.007], [0.0, 4.25, 4.007], [-12.022, 4.25, 4.007], [-8.014, 4.25, 4.007], [-2.004, 2.834, 4.007], [-14.025, 2.834, 4.007], [-10.018, 2.834, 4.007], [-6.011, 2.834, 4.007], [-2.004, 1.417, 6.011], [-14.025, 1.417, 6.011], [-10.018, 1.417, 6.011], [-6.011, 1.417, 6.011], [0.0, 0.0, 6.011], [-12.022, 0.0, 6.011], [-8.014, 0.0, 6.011], [-4.007, 0.0, 6.011], [-4.003, 4.234, 7.996], [-8.018, 4.232, 7.997], [-16.015, 4.244, 8.011], [-12.034, 4.247, 8.018], [-6.01, 2.826, 8.007], [-1.991, 2.833, 8.021], [-10.031, 2.83, 8.023], [-14.021, 2.81, 8.041], [-3.955, 5.697, 9.94], [-8.055, 5.699, 9.939], [0.004, 5.693, 9.967], [-12.023, 5.679, 9.992], [-6.005, 1.357, 9.982], [-1.981, 1.422, 10.045], [-10.04, 1.412, 10.043], [-14.023, 1.432, 10.107], [-8.034, 4.212, 11.88], [-3.98, 4.225, 11.894], [-6.005, 2.881, 11.85], [-0.061, 4.295, 11.982], [-11.963, 4.279, 12.007], [-9.983, 2.732, 12.112], [-14.035, 2.864, 12.13], [-2.03, 2.734, 12.128], [-8.558, 1.573, 14.28], [-0.599, 5.489, 14.308], [-3.215, 1.441, 14.287], [-11.398, 5.444, 14.331], [-13.973, 1.33, 14.316], [-8.551, 4.453, 14.412], [-0.605, 2.576, 14.404], [-3.357, 4.3, 14.446], [-5.918, 5.722, 14.473], [-5.929, 2.788, 14.444], [-11.206, 2.521, 14.441], [-13.999, 4.13, 14.554], [-9.608, 5.652, 16.682], [-1.587, 4.095, 16.71], [-1.543, 1.232, 16.722], [-9.521, 2.83, 16.741], [-12.264, 1.229, 16.744], [-14.946, 5.55, 16.773], [-12.21, 4.069, 16.778], [-4.217, 2.772, 16.786], [-6.899, 4.219, 16.79], [-4.212, 5.621, 16.798], [-6.934, 1.381, 16.805], [-14.938, 2.697, 16.806], [-7.852, 2.771, 19.142], [-7.88, 5.601, 19.124], [-10.511, 4.18, 19.108], [-13.18, 2.701, 19.11], [-10.508, 1.345, 19.074], [-13.202, 5.534, 19.102], [-15.894, 4.116, 19.123], [-2.492, 2.688, 19.101], [-15.87, 1.28, 19.129], [-2.499, 5.526, 19.109], [-5.191, 4.154, 19.136], [-5.174, 1.32, 19.127], [-8.814, 4.172, 21.506], [-8.811, 1.341, 21.472], [-11.471, 5.595, 21.437], [-14.154, 4.148, 21.457], [-11.443, 2.758, 21.456], [-14.136, 1.316, 21.448], [-0.807, 5.519, 21.487], [-3.458, 4.106, 21.462], [-0.801, 2.69, 21.481], [-3.432, 1.276, 21.467], [-6.143, 5.53, 21.474], [-6.122, 2.695, 21.483]]}, "structure_relaxed_in_r2scan": {"lattice_angstrom": [[0.0, 5.667, 0.0], [-16.029, 0.0, 0.0], [-7.29, 2.781, 40.425]], "species": ["Au", "Au", "Au", "Au", "Au", "Au", "Au", "Au", "Au", "Au", "Au", "Au", "Au", "Au", "Au", "Au", "Au", "Au", "Au", "Au", "Au", "Au", "Au", "Au", "Zn", "Zn", "Zn", "Se", "Se", "Zn", "Se", "Se", "Se", "Se", "Se", "Se", "Zn", "Zn", "Zn", "Zn", "Zn", "Zn", "Zn", "Zn", "Se", "Se", "Se", "Se", "Se", "Se", "Se", "Se", "Zn", "Zn", "Zn", "Zn", "Se", "Se", "Se", "Se", "Zn", "Zn", "Zn", "Zn", "Se", "Se", "Se", "Se", "Zn", "Zn", "Zn", "Zn", "Se", "Se", "Se", "Se", "Zn", "Zn", "Zn", "Zn", "Se", "Se", "Se", "Se", "Zn", "Zn", "Zn", "Zn", "Se", "Se", "Se", "Se", "Zn", "Zn", "Zn", "Zn", "Se", "Se", "Se", "Se", "Zn", "Zn", "Zn", "Zn", "Se", "Se", "Se", "Se", "Zn", "Zn", "Zn", "Zn", "Zn", "Zn", "Zn", "Zn", "Se", "Se", "Se", "Se", "Se", "Se", "Zn", "Se", "Se", "Zn", "Zn", "Zn", "Au", "Au", "Au", "Au", "Au", "Au", "Au", "Au", "Au", "Au", "Au", "Au", "Au", "Au", "Au", "Au", "Au", "Au", "Au", "Au", "Au", "Au", "Au", "Au", "Au", "Au", "Au", "Au", "Au", "Au", "Au", "Au", "Au", "Au", "Au", "Au", "Au", "Au", "Au", "Au", "Au", "Au", "Au", "Au", "Au", "Au", "Au", "Au"], "cartesian_positions_angstrom": [[-13.131, 2.728, -16.78], [-5.098, 1.422, -16.798], [-5.159, 4.269, -16.782], [-7.822, 5.668, -16.759], [-15.882, 4.087, -16.737], [-7.82, 2.823, -16.764], [-13.117, 5.581, -16.748], [-15.778, 1.244, -16.724], [-2.538, 2.891, -16.737], [-10.477, 1.252, -16.708], [-10.462, 4.113, -16.664], [-2.418, 5.713, -16.656], [-14.058, 4.163, -14.553], [-0.879, 2.542, -14.464], [-6.1, 2.818, -14.49], [-6.081, 5.737, -14.473], [-8.643, 4.357, -14.423], [-3.467, 4.444, -14.418], [-11.462, 2.567, -14.4], [-14.103, 1.357, -14.342], [-0.628, 5.453, -14.32], [-8.827, 1.493, -14.314], [-3.503, 1.568, -14.288], [-11.428, 5.471, -14.301], [-9.998, 2.727, -12.167], [-14.013, 2.888, -12.172], [-2.055, 2.73, -12.134], [-0.067, 4.265, -11.988], [-11.954, 4.287, -11.952], [-6.012, 2.864, -11.911], [-8.046, 4.194, -11.866], [-3.991, 4.205, -11.864], [-14.028, 1.451, -10.12], [-10.039, 1.433, -10.05], [-1.983, 1.419, -10.046], [-6.017, 1.366, -9.999], [-16.017, 5.688, -10.005], [-12.028, 5.709, -9.972], [-8.067, 5.699, -9.955], [-3.968, 5.701, -9.95], [-14.03, 2.813, -8.055], [-1.991, 2.836, -8.033], [-10.03, 2.839, -8.031], [-6.013, 2.828, -8.023], [-16.017, 4.253, -8.015], [-12.037, 4.25, -8.007], [-8.02, 4.239, -7.992], [-4.004, 4.235, -7.991], [-14.025, 1.417, -6.011], [-10.018, 1.417, -6.011], [-6.011, 1.417, -6.011], [-2.004, 1.417, -6.011], [-12.022, 0.0, -6.011], [-8.014, 0.0, -6.011], [-4.007, 0.0, -6.011], [0.0, 0.0, -6.011], [-12.022, 4.25, -4.007], [-8.014, 4.25, -4.007], [-4.007, 4.25, -4.007], [0.0, 4.25, -4.007], [-10.018, 2.834, -4.007], [-6.011, 2.834, -4.007], [-2.004, 2.834, -4.007], [-14.025, 2.834, -4.007], [-10.018, 1.417, -2.004], [-6.011, 1.417, -2.004], [-2.004, 1.417, -2.004], [-14.025, 1.417, -2.004], [-8.014, 0.0, -2.004], [-4.007, 0.0, -2.004], [0.0, 0.0, -2.004], [-12.022, 0.0, -2.004], [-8.014, 4.25, 0.0], [-4.007, 4.25, 0.0], [0.0, 4.25, 0.0], [-12.022, 4.25, 0.0], [-6.011, 2.834, 0.0], [-2.004, 2.834, 0.0], [-14.025, 2.834, 0.0], [-10.018, 2.834, 0.0], [-6.011, 1.417, 2.004], [-2.004, 1.417, 2.004], [-14.025, 1.417, 2.004], [-10.018, 1.417, 2.004], [-4.007, 0.0, 2.004], [0.0, 0.0, 2.004], [-12.022, 0.0, 2.004], [-8.014, 0.0, 2.004], [-4.007, 4.25, 4.007], [0.0, 4.25, 4.007], [-12.022, 4.25, 4.007], [-8.014, 4.25, 4.007], [-2.004, 2.834, 4.007], [-14.025, 2.834, 4.007], [-10.018, 2.834, 4.007], [-6.011, 2.834, 4.007], [-2.004, 1.417, 6.011], [-14.025, 1.417, 6.011], [-10.018, 1.417, 6.011], [-6.011, 1.417, 6.011], [0.0, 0.0, 6.011], [-12.022, 0.0, 6.011], [-8.014, 0.0, 6.011], [-4.007, 0.0, 6.011], [-4.004, 4.239, 7.995], [-8.02, 4.236, 7.995], [-16.015, 4.25, 8.01], [-12.034, 4.254, 8.018], [-6.01, 2.827, 8.026], [-1.993, 2.838, 8.035], [-10.033, 2.836, 8.037], [-14.022, 2.812, 8.059], [-3.957, 5.698, 9.961], [-8.057, 5.7, 9.957], [0.005, 5.706, 9.98], [-12.034, 5.687, 10.013], [-6.008, 1.368, 10.007], [-1.985, 1.434, 10.057], [-10.041, 1.422, 10.054], [-14.026, 1.451, 10.126], [-8.037, 4.208, 11.878], [-3.98, 4.195, 11.878], [-6.015, 2.868, 11.922], [-0.073, 4.286, 11.965], [-11.961, 4.26, 11.997], [-9.973, 2.729, 12.154], [-14.043, 2.882, 12.186], [-2.028, 2.726, 12.178], [-8.532, 1.574, 14.306], [-0.617, 5.456, 14.324], [-3.211, 1.467, 14.33], [-11.427, 5.414, 14.344], [-13.972, 1.338, 14.36], [-8.567, 4.451, 14.432], [-0.588, 2.552, 14.426], [-3.388, 4.328, 14.445], [-5.945, 5.715, 14.5], [-5.931, 2.797, 14.504], [-11.169, 2.504, 14.479], [-14.026, 4.138, 14.578], [-9.623, 5.683, 16.68], [-1.58, 4.081, 16.698], [-1.565, 1.218, 16.742], [-9.505, 2.861, 16.756], [-12.295, 1.203, 16.75], [-14.957, 5.547, 16.781], [-12.191, 4.046, 16.762], [-4.221, 2.782, 16.793], [-6.883, 4.236, 16.805], [-4.216, 5.626, 16.791], [-6.944, 1.39, 16.821], [-14.942, 2.692, 16.813], [-7.854, 2.794, 19.112], [-7.893, 5.618, 19.093], [-10.511, 4.208, 19.069], [-13.174, 2.696, 19.066], [-10.511, 1.37, 19.026], [-13.215, 5.518, 19.069], [-15.904, 4.104, 19.083], [-2.489, 2.672, 19.053], [-15.879, 1.264, 19.097], [-2.503, 5.505, 19.074], [-5.193, 4.157, 19.104], [-5.168, 1.315, 19.09], [-8.819, 4.198, 21.433], [-8.818, 1.37, 21.388], [-11.477, 5.619, 21.344], [-14.164, 4.146, 21.372], [-11.434, 2.777, 21.367], [-14.14, 1.322, 21.358], [-0.817, 5.501, 21.414], [-3.454, 4.09, 21.372], [-0.801, 2.668, 21.395], [-3.429, 1.264, 21.384], [-6.155, 5.524, 21.396], [-6.116, 2.68, 21.393]]}}], "notes_on_the_results": {"notes": ["the calculated gap is 0.2 to 0.4 eV narrower than the measured one"]}, "run_times": ["structure search with the learned potential PET-MAD, 4 runs (88 to 176 atoms): 248 to 565 s each on 16 vCPUs (AMD EPYC).", "r²SCAN relaxation in our DFT code, 3 runs (88 to 134 atoms): 75 to 221 s each on 16 vCPUs (AMD EPYC, Intel Xeon).", "r²SCAN single point in our DFT code (88 atoms): 402 s on 16 vCPUs (Intel Xeon).", "r²SCAN single point in our DFT code, 2 runs (130 to 134 atoms): 278 to 332 s each on 16 vCPUs (AMD EPYC, Intel Xeon).", "r²SCAN relaxation in our DFT code (176 atoms): 161 s on 60 vCPUs (AMD EPYC).", "r²SCAN single point in our DFT code (176 atoms): 195 s on 60 vCPUs (AMD EPYC)."]}